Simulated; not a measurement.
{"material": "amorphous SiO₂/largely crystalline HfO₂ with an oxide layer of 50% Sc and 50% Te", "family": "dipole layers between amorphous silica and largely crystalline hafnia", "design": {"dopant": "Sc", "codopant": "Te", "share": 50}, "added_cations_1e14_per_cm2": {"Sc": 3.63, "Te": 3.63}, "method": "Learned potentials made this structure. NEP89 quenched the two films, and PET-MAD relaxed them, and then, with every mass set to 25 u, melted the middle of the stack at 5000 K, held it at 3200 K for 4.5 ps, cooled it to 1400 K in 9 ps and then to 100 K, and relaxed it. r²SCAN at 500 eV (PAW, Γ point, dipole correction) then relaxed it for up to 12 steps, towards 0.12 eV/Å. Atoms tagged 0 stayed where the potentials put them, and those tagged 2 moved as one body. The undoped stacks' and crystalline oxides' values were calculated beforehand in the DFT code, with the same PAW files. A threshold shift is the vacuum step of a blank, which is the same stack with a layer of HfO₂, less this stack's.", "check_against_measurements": "This method missed its check: for six elements, differences between mean shifts were 0.32 V off, where 0.25 was allowed and predicting no change gives 0.44. That supports a large change's direction, and not its size. The other quantities are unchecked. Measured with Sc alone, in other stacks: −0.05 V for a whole film of its oxide, with fixed charge taken out (Adachi et al., ECS Transactions 11(4), 157, 2007). No measured shift was compared for Te.", "limits": "There is no silicon channel, gate metal or fixed charge, and the layer was put at the interface by hand. The potentials have no explicit long-range electrostatics. PET-MAD's energies favour large dipoles more than r²SCAN's do, so it probably exaggerates differences between layers. The slab's free faces can set its gap. The melt's height is fixed by an assumed volume for each oxide, which the added thickness mostly repeats.", "note": "This is one small glass. Its step scatters from glass to glass by 0.6 to 1.2 V, depending on the layer, so only the mean of many is a prediction. A state's shares are as the DFT code divides it among the atoms, and another division would give other shares.", "zero_of_the_shifts": "The blank only adds HfO₂ to HfO₂, which should shift nothing, yet its vacuum step lies 0.26 ± 0.05 V from that of the stack with no layer, for an unknown cause. So the zero of these shifts is unsure by about that much, and those from the blank were mostly more negative than the measured ones.", "threshold_shift_of_all_cells_V": {"mean": -0.511, "standard_error": 0.065, "cells": 126, "mean_from_the_stack_with_no_layer": -0.248}, "r2SCAN": {"vacuum_step_hafnia_less_silica_eV": -1.842, "slab_gap_eV": 3.382, "highest_filled_state_shares": {"O": 0.83, "Si": 0.0, "Hf": 0.04, "Te": 0.12, "Sc": 0.0}, "lowest_empty_state_shares": {"O": 0.44, "Si": 0.01, "Hf": 0.06, "Te": 0.47, "Sc": 0.02}, "threshold_shift_V": 0.02, "largest_force_left_eV_per_angstrom": 0.09, "dopants": {"Sc": {"effective_coordination_number": 4.55, "oxygen_bond_angstrom": 2.026, "share_of_its_oxygens_on_Si": 0.6, "share_of_its_oxygens_on_Hf": 0.4}, "Te": {"effective_coordination_number": 3.34, "oxygen_bond_angstrom": 1.922, "share_of_its_oxygens_on_Si": 0.29, "share_of_its_oxygens_on_Hf": 0.64}}, "Si_O_Si_bridges": 40, "oxygens_on_one_Si": 16, "O_O_bonds": 0}, "structure_from_the_learned_potentials": {"cell_angstrom": [10.5, 10.5, 29.0], "elements": "O O Si O O O O O O Si Si Si Si O O Si O Si O O O Si Si O O Si O O Si O O O O Si O Si Si O O Si O O O O O O O O Si O O O Si O O O O Si Si Si Si O Si Si O O O O O Si O O Hf O O Hf O Hf Hf O O O Hf Hf O O Hf O Hf O Hf O O O Hf O Hf O O O O O Hf O O O O O O O O O O O O O O O O Hf O O Hf Hf O O O Hf O O Hf Hf O O O Hf O O Hf Hf O Hf Hf Hf O O Te O O Sc O Te O Te O Sc O O Sc O Te O O Sc O O", "tags": "1100100101001000111011101110101010011110011010010110010101100001001110102121212121212111222222121111122122221112111121111112112222112222122121221111111111111111111111", "positions_angstrom": [[10.125, 2.888, 12.787], [4.41, 8.414, 9.768], [0.344, 5.976, 6.047], [9.718, 9.804, 5.235], [0.969, 7.106, 14.468], [4.152, 6.838, 7.734], [7.251, 0.693, 5.12], [2.835, 2.326, 16.474], [0.529, 8.757, 7.354], [8.314, 0.247, 12.991], [0.458, 9.596, 8.726], [3.5, 6.407, 6.307], [5.752, 6.246, 12.374], [6.832, 5.11, 6.597], [0.654, 3.058, 7.778], [5.507, 4.121, 6.465], [6.938, 10.349, 9.577], [9.33, 8.478, 11.05], [7.937, 5.592, 8.975], [6.113, 8.684, 7.739], [3.001, 2.181, 8.567], [4.254, 3.056, 9.187], [7.95, 5.622, 10.561], [4.323, 5.068, 5.85], [10.414, 1.674, 16.258], [1.547, 9.248, 11.519], [5.359, 7.778, 12.199], [5.189, 3.599, 7.973], [1.376, 2.03, 8.772], [5.562, 2.706, 5.593], [6.412, 5.684, 11.038], [8.28, 10.356, 7.323], [6.996, 0.127, 13.867], [6.818, 10.139, 8.006], [4.544, 0.043, 5.203], [3.309, 4.436, 11.747], [6.002, 0.282, 15.171], [6.737, 6.124, 13.678], [9.624, 9.083, 9.57], [5.759, 1.071, 5.757], [3.595, 9.379, 7.354], [8.437, 5.545, 18.28], [3.631, 4.247, 10.179], [9.48, 6.137, 6.976], [4.676, 1.055, 14.629], [8.721, 3.647, 7.327], [3.735, 7.748, 5.345], [1.625, 9.396, 9.884], [0.486, 8.895, 5.72], [1.082, 2.356, 10.299], [8.666, 7.001, 11.051], [1.92, 6.02, 6.524], [4.563, 8.34, 8.158], [9.584, 0.373, 13.996], [1.916, 9.595, 5.275], [5.226, 2.257, 10.16], [0.292, 7.362, 5.15], [4.368, 8.758, 11.353], [5.142, 7.79, 16.013], [8.717, 0.44, 5.851], [3.476, 9.358, 5.725], [0.119, 4.393, 5.568], [10.071, 3.192, 6.562], [8.625, 3.17, 12.415], [9.642, 1.796, 5.85], [0.574, 0.648, 8.35], [2.871, 8.399, 11.974], [4.741, 10.261, 11.66], [5.69, 9.242, 15.572], [8.234, 5.179, 7.464], [8.424, 9.514, 11.961], [5.866, 0.78, 7.353], [6.632, 5.823, 22.354], [1.418, 0.563, 18.296], [4.883, 6.936, 22.063], [8.358, 4.147, 19.726], [6.631, 4.45, 23.826], [4.995, 4.121, 19.744], [1.384, 3.159, 23.454], [6.533, 8.29, 19.733], [3.134, 4.45, 23.825], [6.623, 0.311, 20.15], [8.383, 8.41, 23.45], [3.303, 1.592, 18.343], [1.386, 9.665, 21.867], [10.086, 8.322, 20.153], [10.044, 1.592, 18.511], [10.298, 5.532, 20.131], [3.132, 5.823, 22.351], [3.132, 9.7, 23.826], [10.133, 0.576, 22.35], [10.133, 4.453, 23.827], [3.133, 2.009, 23.88], [6.633, 7.259, 23.879], [1.347, 9.532, 19.723], [1.384, 4.414, 21.87], [6.702, 1.561, 18.33], [10.028, 4.547, 14.964], [4.875, 5.722, 18.493], [7.573, 3.571, 13.605], [3.145, 0.228, 20.193], [8.381, 4.414, 21.871], [8.383, 3.159, 23.453], [8.496, 8.061, 18.145], [10.133, 2.011, 23.878], [3.132, 7.259, 23.876], [4.883, 1.688, 22.063], [10.133, 7.262, 23.878], [5.275, 3.992, 15.034], [6.681, 2.988, 19.966], [3.999, 7.188, 15.07], [8.381, 9.664, 21.866], [1.547, 2.026, 14.35], [10.171, 0.309, 20.181], [8.4, 2.811, 18.126], [2.476, 4.518, 15.027], [8.382, 6.939, 22.062], [0.936, 3.407, 17.996], [6.686, 5.493, 20.215], [1.038, 3.558, 16.02], [3.297, 8.168, 19.787], [10.105, 2.936, 20.094], [1.327, 4.044, 19.878], [6.632, 0.574, 22.353], [3.086, 2.987, 19.814], [0.455, 5.881, 16.969], [10.132, 9.702, 23.819], [1.384, 8.409, 23.45], [4.882, 9.661, 21.869], [1.384, 1.691, 22.063], [8.344, 9.405, 19.728], [10.06, 6.951, 18.651], [4.884, 4.412, 21.868], [6.634, 2.009, 23.879], [6.634, 9.7, 23.825], [4.883, 8.407, 23.452], [8.53, 4.244, 11.199], [8.383, 1.69, 22.062], [3.132, 0.574, 22.354], [3.736, 2.766, 14.669], [1.382, 6.939, 22.061], [4.925, 9.503, 19.736], [10.132, 5.825, 22.354], [4.884, 3.158, 23.452], [4.435, 5.331, 12.63], [6.674, 1.159, 16.332], [3.216, 6.807, 18.413], [8.036, 1.6, 12.04], [4.855, 0.303, 18.215], [2.69, 6.234, 13.879], [2.022, 5.264, 12.186], [0.677, 0.467, 14.99], [2.858, 5.553, 20.08], [6.952, 4.776, 15.021], [1.42, 0.133, 12.365], [6.809, 6.741, 18.412], [8.469, 0.298, 18.288], [4.574, 8.103, 17.589], [6.173, 0.87, 10.981], [3.28, 2.997, 12.596], [10.038, 6.383, 15.377], [1.227, 8.125, 18.258], [5.009, 2.838, 18.147], [1.326, 2.158, 12.156], [0.235, 8.345, 11.847], [6.351, 6.708, 16.308]]}, "structure_after_r2SCAN": {"cell_angstrom": [10.5, 10.5, 29.0], "elements": "O O Si O O O O O O Si Si Si Si O O Si O Si O O O Si Si O O Si O O Si O O O O Si O Si Si O O Si O O O O O O O O Si O O O Si O O O O Si Si Si Si O Si Si O O O O O Si O O Hf O O Hf O Hf Hf O O O Hf Hf O O Hf O Hf O Hf O O O Hf O Hf O O O O O Hf O O O O O O O O O O O O O O O O Hf O O Hf Hf O O O Hf O O Hf Hf O O O Hf O O Hf Hf O Hf Hf Hf O O Te O O Sc O Te O Te O Sc O O Sc O Te O O Sc O O", "tags": "1100100101001000111011101110101010011110011010010110010101100001001110102121212121212111222222121111122122221112111121111112112222112222122121221111111111111111111111", "positions_angstrom": [[10.095, 2.82, 12.76], [4.371, 8.399, 9.756], [0.344, 5.976, 6.047], [9.718, 9.804, 5.235], [0.903, 7.123, 14.348], [4.152, 6.838, 7.734], [7.251, 0.693, 5.12], [2.778, 2.317, 16.351], [0.529, 8.757, 7.354], [8.268, 0.207, 12.864], [0.458, 9.596, 8.726], [3.5, 6.407, 6.307], [5.695, 6.234, 12.281], [6.832, 5.11, 6.597], [0.654, 3.058, 7.778], [5.507, 4.121, 6.465], [6.896, 10.354, 9.582], [9.309, 8.422, 10.999], [7.937, 5.594, 8.961], [6.113, 8.684, 7.739], [3.012, 2.132, 8.514], [4.236, 3.032, 9.149], [7.923, 5.591, 10.539], [4.323, 5.068, 5.85], [10.39, 1.554, 16.057], [1.507, 9.202, 11.526], [5.356, 7.783, 12.14], [5.189, 3.599, 7.973], [1.393, 2.016, 8.736], [5.562, 2.706, 5.593], [6.37, 5.652, 10.961], [8.28, 10.356, 7.323], [6.862, 0.139, 13.616], [6.818, 10.139, 8.006], [4.544, 0.043, 5.203], [3.25, 4.411, 11.642], [5.936, 0.214, 14.984], [6.701, 6.045, 13.557], [9.621, 9.045, 9.534], [5.759, 1.071, 5.757], [3.595, 9.379, 7.354], [8.411, 5.423, 18.081], [3.568, 4.237, 10.077], [9.48, 6.137, 6.976], [4.578, 0.985, 14.533], [8.721, 3.647, 7.327], [3.735, 7.748, 5.345], [1.606, 9.426, 9.91], [0.486, 8.895, 5.72], [1.109, 2.344, 10.264], [8.643, 6.954, 11.043], [1.92, 6.02, 6.524], [4.563, 8.34, 8.158], [9.465, 0.27, 13.948], [1.916, 9.595, 5.275], [5.185, 2.269, 10.173], [0.292, 7.362, 5.15], [4.319, 8.745, 11.332], [5.107, 7.721, 15.833], [8.717, 0.44, 5.851], [3.476, 9.358, 5.725], [0.119, 4.393, 5.568], [10.071, 3.192, 6.562], [8.605, 3.11, 12.342], [9.642, 1.796, 5.85], [0.574, 0.648, 8.35], [2.831, 8.344, 11.964], [4.612, 10.265, 11.626], [5.681, 9.157, 15.368], [8.234, 5.179, 7.464], [8.39, 9.45, 11.88], [5.866, 0.78, 7.353], [6.604, 5.67, 22.138], [1.398, 0.458, 18.093], [4.855, 6.783, 21.846], [8.334, 4.008, 19.516], [6.602, 4.297, 23.61], [4.965, 3.996, 19.527], [1.356, 3.006, 23.238], [6.509, 8.165, 19.518], [3.106, 4.297, 23.608], [6.592, 0.176, 19.936], [8.355, 8.256, 23.233], [3.287, 1.469, 18.136], [1.357, 9.512, 21.651], [10.048, 8.189, 19.976], [10.01, 1.472, 18.279], [10.266, 5.39, 19.932], [3.103, 5.67, 22.135], [3.104, 9.547, 23.61], [10.105, 0.423, 22.134], [10.104, 4.3, 23.61], [3.105, 1.856, 23.664], [6.605, 7.106, 23.662], [1.319, 9.42, 19.516], [1.356, 4.261, 21.654], [6.679, 1.438, 18.124], [9.968, 4.572, 14.767], [4.842, 5.628, 18.303], [7.504, 3.474, 13.5], [3.127, 0.088, 19.976], [8.353, 4.261, 21.655], [8.355, 3.006, 23.237], [8.485, 7.944, 17.932], [10.105, 1.858, 23.662], [3.104, 7.106, 23.66], [4.855, 1.535, 21.847], [10.105, 7.109, 23.661], [5.218, 3.976, 14.902], [6.649, 2.858, 19.761], [3.956, 7.123, 14.905], [8.353, 9.511, 21.65], [1.546, 1.941, 14.234], [10.139, 0.17, 19.956], [8.366, 2.693, 17.915], [2.388, 4.457, 14.864], [8.354, 6.786, 21.846], [0.82, 3.354, 17.778], [6.658, 5.355, 20.001], [0.935, 3.468, 15.81], [3.28, 8.013, 19.592], [10.081, 2.784, 19.892], [1.286, 3.901, 19.664], [6.604, 0.42, 22.137], [3.048, 2.859, 19.592], [0.406, 5.851, 16.786], [10.104, 9.549, 23.603], [1.356, 8.256, 23.234], [4.854, 9.508, 21.652], [1.356, 1.538, 21.847], [8.318, 9.281, 19.512], [10.027, 6.833, 18.482], [4.856, 4.259, 21.652], [6.605, 1.856, 23.663], [6.605, 9.547, 23.608], [4.855, 8.254, 23.236], [8.524, 4.222, 11.166], [8.354, 1.537, 21.846], [3.104, 0.421, 22.138], [3.696, 2.732, 14.566], [1.354, 6.786, 21.845], [4.895, 9.365, 19.51], [10.104, 5.672, 22.138], [4.856, 3.005, 23.236], [4.343, 5.364, 12.498], [6.662, 1.068, 16.126], [3.184, 6.682, 18.204], [8.059, 1.557, 11.903], [4.834, 0.177, 17.993], [2.59, 6.192, 13.743], [1.928, 5.176, 12.088], [0.655, 0.35, 14.766], [2.827, 5.421, 19.856], [6.91, 4.705, 14.894], [1.329, 0.07, 12.423], [6.785, 6.62, 18.217], [8.439, 0.176, 18.073], [4.525, 8.014, 17.401], [6.092, 0.852, 10.993], [3.273, 2.977, 12.494], [9.975, 6.384, 15.233], [1.201, 8.013, 18.083], [4.989, 2.725, 17.938], [1.314, 2.154, 12.106], [0.205, 8.285, 11.81], [6.31, 6.627, 16.131]]}, "run_times": ["melt and quench of 2 cells with the learned potential PET-MAD, 64 runs (166 atoms): 2,055 to 4,814 s each on 4 vCPUs (AMD EPYC, Intel Xeon).", "r²SCAN relaxation, 128 runs (166 atoms): 116 to 928 s each on 16 vCPUs (AMD EPYC, Intel Xeon).", "HSE06 single point, 4 runs (166 atoms): 445 to 542 s each on 16 vCPUs (AMD EPYC)."]}